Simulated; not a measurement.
{"step": "Si2Cl6* → SiCl2SiCl3* + Cl*", "covered_by": "PF3*, 2 in the cell, or 1.8 a nm²", "face": "CoSi₂(111)", "about": "Part of a network of reactions for the thermal atomic layer deposition of CoSi2 on itself. The slab was cut from the crystal at rev-vdW-DF2's lattice (a = 5.349 Å), and is 10.7 Å thick, with its lowest 50% of atoms held and Si outermost. In rev-vdW-DF2 it had the lowest surface energy of 18 endings of 9 low-index faces that aren't polar, each in its smallest cell, at chemical potentials midway between those of the film's equilibria with its two neighbouring solids. In rev-vdW-DF2's tests of this slab with Cl, CO and an adatom, a finer k-mesh than the energies' moved an energy of adsorption by up to 0.02 eV (1.6%), a wider cell (where the site was the same) by 0.01 eV (1.2%), and more held layers by 0.09 eV (7.5%), where the percentages are of those energies' mean size.", "method": "Plane-wave PAW DFT in our DFT code. rev-vdW-DF2 made the structures and vibrations, from starts that learned potentials proposed, and r²SCAN+rVV10, optB88-vdW and RPBE are single points on those structures. optB88-vdW is close kin to rev-vdW-DF2, so their agreement shows little. RPBE has no dispersion, so it binds large fragments too weakly, to the slab and to each other. A star marks what is adsorbed. Energies are electronic, with no zero-point energy unless they say so. PET-MAD ran with D3 dispersion. The slab is Co36Si72, with its lowest 54 atoms held, in a cell of 1.12 nm² by 30 Å, with a dipole correction. Its k-mesh is 2×2 shifted for structures and 3×3 shifted for energies, which are extrapolated from a Gaussian smearing of 0.2 eV. Each energy had a search for lower electronic states. rev-vdW-DF2's also tested for a magnet, and the other methods have spin only where it found one. In a bond or a structure the slab's atoms are marked (s) and the layer's (l), and z is from the slab's highest atom under the layer alone. Atoms count as bonded within 1.22 times the sum of their covalent radii plus 0.1 Å, and hollows of different stacking aren't told apart. Wavenumbers are with the slab held still, so by the reduced mass the stretch of a bond to one of its atoms is too low, by up to about half where that atom is much the lighter. The layer is held still too, so the stretch of a heavy atom's bond to one of its light atoms can be several times too low. The layer's copies are spectators, and whatever the equation names is added to them. Every structure has that same count, which stay whole on the slab but are arranged anew, and its energy is taken against the layer alone, as its own search arranged it, which needn't be the lowest way. What is added can squeeze the spectators into the rest of a small cell, which can cost more than on a wide face at this coverage. Only a metal atom that is added, bare or in a complex, may bond to spectators, and not if one of its ligands is their like. Any other bond to one counts as another species, and so as another step. Whether such a layer would form, or last at a process's temperature, isn't tested here. Each reactant and product is at its lowest found, in a cell of its own with the whole layer. But Si2Cl6* was sought by landing the free molecule, so a lower form may lie behind a barrier. A path may pass through such a form, and the values still count from the given one.", "the_layer_alone_in_rev-vdW-DF2": {"copies_by_their_bonds": {"P to 1 Co": 2}}, "search": "The learned potential PET-MAD began 18 scans and 40 guesses with the bonds half made, tried tops in 80 further arrangements of the spectators, and refined the lowest. DFT tried 3 of its lowest paths, and a lower one may exist. Moves between sites, of the spectators too, are taken to be faster than the step.", "known_errors": ["Against 15 barriers of small molecules on Ru, Rh, Ir and NiAl, derived from measurements (three are those of functionals that match molecular beams, one of them RPBE), the mean absolute error was 0.41 eV (46% of the mean size) in rev-vdW-DF2, 0.50 (55%) in r²SCAN+rVV10, 0.35 (39%) in optB88-vdW and 0.16 (18%) in RPBE. On average rev-vdW-DF2 put the 7 from the gas 0.56 eV (77%) too low, the 5 splittings on the surface 0.29 eV (31%) too low and the 3 recombinations 0.28 eV (22%) too high. In rev-vdW-DF2, 29 differences between them of over 0.2 eV (0.87 on average) were 58% off, and 86% had the right sign. So rev-vdW-DF2 missed our pass mark (0.2 eV and 25%, with differences under 50% off and 85% right in sign). RPBE met it. Trends between faces are barely tested. No measured case had a halogen, a precursor or a large ligand, or was on Mo or a silicide.", "That check is of clean faces. Among spectators only two values were checked, water's binding among O on Ru and CO's barrier to burning among O on Rh (with 0.44 of a layer, against the measured 0.5), and the mean absolute error was 0.18 eV (20% of the mean size) in rev-vdW-DF2, 0.33 (37%) in r²SCAN+rVV10, 0.18 (21%) in optB88-vdW and 0.27 (30%) in RPBE. These are too few for a pass.", "A lower arrangement may exist. A fragment that is no step's reactant has seldom had such a start.", "Of 161 random states and tops on covered faces, a search twice as long from another seed found one lower by over 0.1 eV for 29 (18%), by 1.12 eV at most, and only a higher one for 25. It found one for 1 of the 2 that had none.", "In 14 random cases with no spin in the narrower cells, VASP's r²SCAN+rVV10 gave the saddles' heights over their two ends within 0.008 eV of this program's on average (1.0% of their mean size), and 0.04 eV at worst."], "outcome": "The top is a saddle that was converged on DFT's forces, with a negative curvature along its mode. DFT relaxations from its two sides gave the structures before and after it. Those could stop at 0.05 eV/Å, so either may be a shelf and no true minimum.", "top_above_the_reactants_eV": {"covered": {"rev-vdW-DF2": 1.12, "r²SCAN+rVV10": 1.19, "optB88-vdW": 1.17, "RPBE": 1.45, "range": "0.33 eV, 27% of their mean size (0.07 eV without RPBE)"}, "clean": {"rev-vdW-DF2": 0.85, "r²SCAN+rVV10": 0.83, "optB88-vdW": 0.93, "RPBE": 1.33}}, "top_above_the_free_molecule_eV": {"covered": {"rev-vdW-DF2": 0.5, "r²SCAN+rVV10": 0.56, "optB88-vdW": 0.34, "RPBE": 1.78, "range": "1.44 eV, 181% of their mean size (0.22 eV without RPBE)", "signs": "agree"}, "clean": {"rev-vdW-DF2": 0.36, "r²SCAN+rVV10": 0.32, "optB88-vdW": 0.28, "RPBE": 1.71}}, "rise_of_the_top_from_the_clean_face_eV": {"rev-vdW-DF2": 0.15, "r²SCAN+rVV10": 0.24, "optB88-vdW": 0.05, "RPBE": 0.07, "range": "0.19 eV, 149% of their mean size (0.19 eV without RPBE)", "signs": "agree"}, "rates": {"about": "By transition-state theory, at kT/h over the highest in free energy of the top and the two sides, with no tunnelling, diffusion or count of equivalent paths. Where two fragments meet, a constant is per site, and is to be multiplied by both coverages. The adsorbate's atoms vibrate harmonically on a rigid slab, with imaginary modes and those under 50 cm⁻¹ raised to that, which understates the entropy of what is loosely bound. They leave out the layer's own vibrations and the entropy of its arrangements. The products apart have no energy here, so no rise to them is counted.", "°C": [200, 300, 400], "forward": {"rev-vdW-DF2_zero_point_change_to_the_top_eV": -0.03, "rev-vdW-DF2_prefactor_over_the_top_at_300_°C_per_s": "2.2e+12", "log10_rate_constant_per_s": {"rev-vdW-DF2": [0.7, 2.8, 4.2], "r²SCAN+rVV10": [-0.1, 2.1, 3.7], "optB88-vdW": [0.2, 2.3, 3.9], "RPBE": [-2.9, -0.2, 1.7], "range": [3.6, 3.0, 2.5], "range_without_RPBE": [0.8, 0.7, 0.5]}}, "from_the_gas": {"about": "Of an ideal gas that is trapped at every collision, and then either leaves or takes this step, on 15 sites a nm². It assumes a free way to where the path begins, which may be a ready hole in the layer, so the real chance may be orders of magnitude lower.", "collisions_per_site_and_s_at_10_Pa": [4900.0, 4500.0, 4100.0], "log10_chance_per_collision_if_the_way_in_is_free": {"rev-vdW-DF2": [-10.3, -9.2, -8.4], "r²SCAN+rVV10": [-10.9, -9.7, -8.8], "optB88-vdW": [-8.6, -7.7, -7.1], "RPBE": [-23.9, -20.4, -17.9], "range": [15.3, 12.7, 10.8], "range_without_RPBE": [2.3, 2.0, 1.7]}}}, "in_rev-vdW-DF2": {"apart": {"Si2Cl6*": "it lies clear of the slab", "Cl*": "Cl to 1 Si"}, "along_the_path": {"before": {"eV_against_the_top_on_the_structures_mesh": -1.02, "parting_Si5–Cl8_Å": 2.05, "bonded": "it lies clear of the slab"}, "top": {"eV_against_the_top_on_the_structures_mesh": 0.0, "parting_Si5–Cl8_Å": 2.32, "bonded": "Cl to 1 Si"}, "after": {"eV_against_the_top_on_the_structures_mesh": -1.35, "parting_Si5–Cl8_Å": 3.21, "bonded": "Si to 1 Co and 1 Si; Cl to 1 Si"}}, "at_the_top": {"bonds_to_the_slab_Å": {"Cl8–Si(s)": [2.38]}, "own_bonds_Å": {"Cl1–Si2": 2.05, "Si2–Cl3": 2.05, "Si2–Cl4": 2.05, "Si2–Si5": 2.36, "Si5–Cl6": 2.05, "Si5–Cl7": 2.09, "Si5–Cl8": 2.32}, "bader_charge_e": -0.23, "bader_charges_e": {"Cl1": -0.71, "Si2": 2.17, "Cl3": -0.71, "Cl4": -0.71, "Si5": 1.8, "Cl6": -0.7, "Cl7": -0.71, "Cl8": -0.65}, "work_function_eV": {"the_layer_alone": 5.28, "with_it": 5.18}, "wavenumbers_cm-1": "137i 13 21 23 24 31 54 65 91 103 111 138 161 164 179 189 204 234 334 449 511 557 572 578", "to_the_nearest_spectators_Å": ["Cl8–F(l) 3.26", "Cl3–F(l) 3.40"], "structure_Å": "Cl1 0.00 0.00 5.76; Si2 1.33 1.22 4.80; Cl3 0.34 2.79 3.93; Cl4 2.68 1.93 6.17; Si5 2.42 0.09 3.03; Cl6 3.18 -1.76 3.47; Cl7 4.07 1.36 2.84; Cl8 0.32 -0.60 2.32; Si(s) 0.17 -0.85 -0.04; F(l) -2.44 -2.32 2.58; F(l) -2.44 4.23 2.60"}}, "notes": ["In RPBE the reactant lies above the free molecule at this structure, so barriers and rates from that state mean little there."], "run_times": ["a search for a fragment's layers with the learned potential PET-MAD (144 atoms): 6,274 s on 16 vCPUs (AMD EPYC).", "anneals by molecular dynamics, and relaxations with a learned potential, and not DFT (116 atoms): 152 s on one shared H100.", "relaxations with a learned potential, and not DFT (116 atoms): 1 s on one shared H100.", "rev-vdW-DF2 relaxation of a slab in our DFT code, 3 runs (116 atoms): 50 to 92 s each on 16 vCPUs (AMD EPYC).", "rev-vdW-DF2 single point on a slab in our DFT code, with a search for lower electronic states, 4 runs (116 to 124 atoms): 32 to 495 s each on 16 vCPUs (AMD EPYC, Intel Xeon).", "a search for a fragment's poses with the learned potential PET-MAD (116 atoms): 670 s on 16 vCPUs (AMD EPYC).", "a search for a step's saddles with the learned potential PET-MAD, 2 runs (116 to 124 atoms): 1,938 to 2,989 s each on 16 vCPUs (AMD EPYC, Intel Xeon).", "a search for a fragment's poses among spectators with the learned potential PET-MAD (124 atoms): 667 s on 16 vCPUs (AMD EPYC).", "rev-vdW-DF2 search for a saddle and its ends in our DFT code, with the learned potential PET-MAD choosing the steps (124 atoms): 1,353 s on 16 vCPUs (AMD EPYC).", "r²SCAN+rVV10 single point on a slab in our DFT code, with a search for lower electronic states, 2 runs (116 to 124 atoms): 187 to 388 s each on 16 vCPUs (AMD EPYC).", "optB88-vdW single point on a slab in our DFT code, with a search for lower electronic states, 2 runs (116 to 124 atoms): 61 to 97 s each on 16 vCPUs (AMD EPYC, Intel Xeon).", "RPBE single point on a slab in our DFT code, with a search for lower electronic states, 2 runs (116 to 124 atoms): 74 to 107 s each on 16 vCPUs (AMD EPYC, Intel Xeon).", "rev-vdW-DF2 force constants of an adsorbate by finite differences in our DFT code, 2 runs (124 atoms): 430 to 475 s each on 16 vCPUs (AMD EPYC)."]}